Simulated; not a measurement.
{"formula": "PdV2Te6", "space_group": "C2/m", "property": "magnetic ground state among collinear orders", "method": {"name": "r²SCAN+rVV10", "program": "dft", "known_error": "On metals of V to Ni other than oxides and halides in our tests, it told rightly whether a magnet has a net moment or is an antiferromagnet in 82 of 96, made strong magnets' net moments 14% too large on average, and gave moments to 13 of 22 that have no magnetic order. Its competing phases and elements may have used any of our builds. Put on one zero, their energies agreed within 0.13 meV per atom in nine of ten, but about one magnetic run in fifty ended in another state."}, "notes": ["The moments are spins alone, and a site's is that within a sphere whose radius is about 0.4 of its atom's shortest bond.", "A label such as Te1 counts that element's sites, in the structure's order.", "The values with spin–orbit coupling rest on a further run, with no atom moved and the spins started along c. All the others leave it out.", "Plain r²SCAN's moments in the antiferromagnetic metals that we tested were about right where the measured ones are large, but 1 to 2 μB too high where those are about 2 μB or less. Plain r²SCAN also gives moments, small or large, to many metals that have no magnetic order."], "caution": "Some of these results are doubtful; see the notes after them.", "structure": {"cell": {"a": 13.954, "b": 3.832, "c": 8.969, "beta": 102.98}, "sites": [["Pd", "2a", 0, 0, 0], ["V", "4i", 0.3142, 0, 0.6375], ["Te", "4i", 0.0416, 0, 0.3099], ["Te", "4i", 0.3204, 0, 0.3452], ["Te", "4i", 0.361, 0, 0.9504]], "relaxed_in": "r²SCAN+rVV10", "starting_structure": "a calculated one from the Alexandria database"}, "values": {"magnetic_order": "antiferromagnetic", "kind_of_order_is_decided_in_this_method": true, "net_moment_μB_per_formula_unit": 0.0, "site_moments_μB": {"V": [1.76, -1.76], "Te1": [0.09, -0.09], "Te2": [0.13, -0.13], "Te3": [0.03, -0.03]}, "with_spin_orbit": {"sizes_of_spin_moments_μB": {"V": 1.79}}, "without_it_on_the_same_k_points": {"sizes_of_spin_moments_μB": {"V": 1.77}}, "list_of_orders": [{"order": "the ground state's order (spins opposed in none of the V–V pairs at 3.32 Å, none at 6.23 Å, none at 7.31 Å and all at 7.36 Å)", "energy_meV_per_magnetic_atom": -13.5}, {"order": "spins opposed in none of the V–V pairs at 3.32 Å, all at 6.23 Å, all at 7.31 Å and none at 7.36 Å", "energy_meV_per_magnetic_atom": -3.8}, {"order": "spins opposed in none of the V–V pairs at 3.32 Å, all at 6.23 Å, all at 7.31 Å and all at 7.36 Å", "energy_meV_per_magnetic_atom": -1.1}, {"order": "parallel spins", "energy_meV_per_magnetic_atom": 0}, {"order": "spins opposed in all of the V–V pairs at 3.32 Å, none at 6.23 Å, none at 7.31 Å and all at 7.36 Å", "energy_meV_per_magnetic_atom": 98}]}, "ground_state": {"method": "r²SCAN+rVV10", "program": "dft", "energy_above_hull_meV_per_atom": 70}, "notes_on_the_results": {"notes": ["By their coarse meshes of k-points, the list's energies can be several meV off.", "Spins are parallel out to 7.31 Å, and opposed in all of the V–V pairs at 7.35 Å and in all at 7.38 Å. The spins form (001) layers 2.4 to 6.3 Å apart, two up and two down.", "This is the lowest state found from 13 collinear starts. The list's distances and energies, per V, are from rougher runs with fewer k-points, on the structure relaxed from parallel spins. With the two compared states relaxed and with the full k-points, this state lies 12.3 meV per V below parallel spins. The list leaves out further states, from +64 up."]}}